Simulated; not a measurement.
{"formula": "RhBi", "space_group": "Pnma", "property": "Bader charges", "method": {"name": "r²SCAN, with Bader's analysis of the density", "program": "our DFT code", "known_error": "In our tests on over 100 crystals, our DFT code's and VASP's mean charges of an element differed by 0.01 e in the median, and by about 0.3 e at most, in perchlorates, where our DFT code's match a calculation with all the electrons."}, "notes": ["A Bader charge is not an oxidation state: in a salt it's usually smaller, and in an alloy it also counts how the atoms share the space.", "Our own script averages the atoms' charges, and gives any maximum of the density on a bond between two like atoms of a non-metal or metalloid to those atoms.", "Electrons between the atoms, as in an electride, count as an atom's unless the density has a maximum there.", "The values leave out spin–orbit coupling."], "caution": "The crystal's structure or ground state is in some doubt; see the notes after the results.", "structure": {"cell": {"a": 6.216, "b": 4.014, "c": 6.586}, "sites": [["Rh", "4c", 0.0057, 0.25, 0.1951], ["Bi", "4c", 0.2014, 0.25, 0.5936]], "relaxed_in": "r²SCAN", "starting_structure": "a calculated one from the Alexandria database"}, "values": {"mean_charges_e": {"Rh": -0.43, "Bi": 0.43}, "mean_basin_volumes_Å3": {"Rh": 18.7, "Bi": 22.4}}, "ground_state": {"method": "r²SCAN", "program": "our DFT code", "energy_above_hull_meV_per_atom": 16, "magnetic_order": "none"}, "notes_on_the_results": {"notes": ["The remaining notes are on the crystal's structure and ground state.", "Started from a learned potential's guess instead, DFT relaxes the crystal into another form, with space group Pnma and 21.00 Å³ per atom, which is 16 meV per atom lower.", "The crystal lies 16 meV per atom above another structure of this formula, a measured one (COD 9008914) in space group P6_3/mmc."]}, "run_times": {"this_property": ["Our DFT code, r²SCAN single point with Bader charges (8 atoms, 540 k-points): 35 s on 4 vCPUs (AMD EPYC)."]}}